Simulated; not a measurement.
{"formula": "BaInF5", "space_group": "P2_12_12_1", "property": "Bader charges", "method": {"name": "r²SCAN, with Bader's analysis of the density", "program": "our DFT code", "known_error": "In our tests on over 100 crystals, our DFT code's and VASP's mean charges of an element differed by 0.01 e in the median, and by about 0.3 e at most, in perchlorates, where our DFT code's match a calculation with all the electrons."}, "notes": ["A Bader charge is not an oxidation state: in a salt it's usually smaller, and in an alloy it also counts how the atoms share the space.", "Our own script averages the atoms' charges, and gives any maximum of the density on a bond between two like atoms of a non-metal or metalloid to those atoms.", "The remaining notes are on the crystal's structure and ground state.", "The gap of a halide in r²SCAN is typically 25 to 35% too narrow, by our tests."], "caution": "The crystal's structure or ground state is in some doubt; see the notes after the results.", "structure": {"cell": {"a": 4.684, "b": 5.471, "c": 15.554}, "sites": [["Ba", "4a", 0.251, 0.0036, 0.3264], ["In", "4a", 0.1946, 1.005, 0.5707], ["F", "4a", -0.0281, 0.175, 0.47], ["F", "4a", 0.0422, 0.1581, 0.9789], ["F", "4a", 0.2074, 0.5067, 0.865], ["F", "4a", 0.2469, 0.7568, 0.1788], ["F", "4a", 0.2272, 0.2481, 0.1698]], "relaxed_in": "r²SCAN", "starting_structure": "a guess, made by putting other elements into another crystal's structure, and relaxing or resizing it with learned potentials"}, "values": {"mean_charges_e": {"Ba": 1.74, "In": 2.21, "F": -0.79}, "mean_basin_volumes_Å3": {"Ba": 22.4, "In": 10.9, "F": 13.3}}, "ground_state": {"method": "r²SCAN", "program": "our DFT code", "energy_above_hull_meV_per_atom": 36, "magnetic_order": "none"}, "notes_on_the_results": {"notes": ["The remaining notes are on the crystal's structure and ground state.", "The crystal's relaxation moved far from the starting structure.", "Another structure of this formula, one from the Materials Project in space group P2_1/c, lies 15 meV per atom below the crystal."]}, "run_times": {"this_property": ["Our DFT code, r²SCAN single point with Bader charges (28 atoms, 100 k-points): 19 s on 16 vCPUs (Intel Xeon)."]}}